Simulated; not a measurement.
{"formula": "BaV2O6", "space_group": "C2/m", "property": "elastic stiffness", "method": {"name": "r²SCAN, from the stresses under strains of about 1% with the atoms relaxed, at 0 K", "program": "dft", "known_error": "In our tests of r²SCAN on semiconductors and insulators without moments, the bulk modulus was typically 6% from the measured one (167 crystals), and the shear modulus 4%, mostly too high (57)."}, "notes": ["The constants are the independent ones, in Voigt's notation, with x along a and y in the plane of a and b.", "The remaining notes are on the crystal's structure and ground state.", "In our tests on thirteen oxides of pentavalent V, the gap in r²SCAN was from 13% narrower than the measured one to 30% wider, and more often wider."], "structure": {"cell": {"a": 11.027, "b": 3.754, "c": 7.477, "beta": 102.52}, "sites": [["Ba", "2a", 0, 0, 0], ["V", "4i", 0.2341, 0, 0.6564], ["O", "4i", 0.0984, 0, 0.7062], ["O", "4i", 0.2485, 0, 0.4015], ["O", "4i", 0.3436, 0, 0.8507]], "relaxed_in": "r²SCAN", "starting_structure": "a guess, made by putting other elements into another crystal's structure, and relaxing or resizing it with learned potentials"}, "values": {"bulk_modulus_GPa": null, "shear_modulus_GPa": null, "young_modulus_GPa": null, "poisson_ratio": null, "elastically_stable": false, "elastic_constants_GPa": {"C11": 14.8, "C12": 1.8, "C13": 17.0, "C22": 124, "C23": 23.4, "C33": 47.1, "C44": 44.4, "C55": 37.0, "C66": 11.3, "C15": -16.5, "C25": 1.8, "C35": -20.2, "C46": 25.7}, "density_g_per_cm3": 3.68}, "ground_state": {"method": "r²SCAN", "program": "dft", "energy_above_hull_meV_per_atom": 72, "magnetic_order": "none"}, "notes_on_the_results": {"notes": ["The crystal is mechanically unstable, and has no moduli: a strain in the proportions ε₄ = −0.5, ε₆ = 1 lowers its energy.", "The remaining notes are on the crystal's structure and ground state.", "The crystal lies 72 meV per atom above another structure of this formula, one from the Materials Project in space group C222."]}, "run_times": {"this_property": ["r²SCAN relaxation in a fixed cell for the elastic constants, 9 runs (9 atoms, 120 k-points): from 8 s to 14 s (both of those: 5 steps) on 16 vCPUs (AMD EPYC), summing to 1.7 min."]}}